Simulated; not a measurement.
{"formula": "NbPd5", "space_group": "Cmmm", "property": "relaxed structure and formation energy", "method": {"name": "r²SCAN", "program": "dft", "known_error": "On alloys and other crystals with few anions or none in our tests, it missed measured formation enthalpies by 0.05 eV per atom and volumes by 1.5% on average. Its competing phases and elements may have used one too. Put on one zero, their energies agreed within 0.13 meV per atom in nine of ten, but about one magnetic run in fifty ended in another state."}, "notes": ["A learned potential took the relaxation's first steps, and DFT finished it. No distortion of lower symmetry was looked for, except any that an order of spins or orbitals brings, so the crystal may be unstable against one.", "The hull is built from a list of measured and predicted phases of these elements, in the same method. Most of those were relaxed by a learned potential and then loosely by DFT, which in a few left the potential's cell as it was.", "In our tests the cohesive energies of 22 transition metals missed by 0.4 eV per atom on average, and a compound carries its elements' errors in proportion.", "The states at the Fermi level are averaged over about 0.1 eV.", "A label such as Pd1 counts that element's sites, in the structure's order.", "The formation energy is relative to bcc Nb and fcc Pd (ferromagnetic in r²SCAN, unlike the real metal; the moments lower it by about 10 meV per atom).", "Our list of phases has no other structure of this formula, so none was compared."], "values": {"formation_energy_eV_per_atom": -0.358, "energy_above_hull_meV_per_atom": 0, "cohesive_energy_eV_per_atom": 4.85, "band_gap_eV": 0.0, "states_at_fermi_level_per_eV_per_atom": 0.56, "unenhanced_sommerfeld_coefficient_mJ_per_K2_per_mol_of_atoms": 1.31, "density_g_per_cm3": 11.38, "volume_Å3_per_atom": 15.2, "magnetic_order": "none", "dimensions_of_bonding": 3, "is_polar": false, "nearest_neighbours_Å": {"Nb–Pd": 2.72, "Pd–Pd": 2.72}, "neighbours": {"Nb": "12 Pd (4 at 2.72, 4 at 2.75 and 4 at 2.80 Å) [cuboctahedron]", "Pd1": "8 Pd (4 at 2.72 and 4 at 2.75 Å) and 4 Nb at 2.80 Å [cuboctahedron]", "Pd2": "2 Nb at 2.72 Å and 10 Pd at 2.72 to 2.88 Å [cuboctahedron]", "Pd3": "10 Pd at 2.75 to 2.85 Å and 2 Nb at 2.75 Å [cuboctahedron]"}, "shortest_distances_of_other_pairs_Å": {"Nb–Nb": 3.95}, "lowest_mixture_of_other_formulas": [{"formula": "NbPd8", "space_group": "I4/mmm", "share_of_atoms": 0.6, "formation_energy_eV_per_atom": -0.299, "structure_is_from": "OQMD"}, {"formula": "NbPd3", "space_group": "Pmmn", "share_of_atoms": 0.4, "formation_energy_eV_per_atom": -0.442, "structure_is_from": "the Materials Project"}], "energy_above_that_mixture_meV_per_atom": -2}, "structure": {"cell": {"a": 3.953, "b": 11.651, "c": 3.961}, "sites": [["Nb", "2a", 0, 0, 0], ["Pd", "2c", 0.5, 0, 0.5], ["Pd", "4i", 0, 0.3399, 0], ["Pd", "4j", 0, 0.1642, 0.5]], "relaxed_in": "r²SCAN", "before_relaxation": {"source": "a calculated one, made by putting other elements into a structure from the Materials Project or the Crystallography Open Database and relaxing it with the learned potential PET-OMat", "space_group": "Cmmm", "cell": {"a": 3.993, "b": 11.74, "c": 3.991}, "sites": [["Nb", "2a", 0, 0, 0], ["Pd", "2c", 0.5, 0, 0.5], ["Pd", "4i", 0, 0.3399, 0], ["Pd", "4j", 0, 0.1644, 0.5]]}}, "notes_on_the_results": {"notes": ["The relaxed crystal is itself among the listed phases, one from Alexandria.", "No lower state came from starting with parallel or opposed spins."]}, "run_times": {"relaxation_and_ground_state": ["The learned potential PET-MAD, first guess at the structure, which DFT may not use (6 atoms): 12 s on 4 vCPUs (AMD EPYC).", "r²SCAN single point, 12 runs: from 5 s (6 atoms, 324 k-points, light settings) to 29 s (12 atoms, 210 k-points, spin-polarised, light settings) on 4 vCPUs (AMD EPYC), summing to 2.2 min.", "r²SCAN single point, 2 runs (12 atoms, spin-polarised, light settings): 9 s (200 k-points) and 9 s (270 k-points) on 16 vCPUs (AMD EPYC).", "r²SCAN relaxation (6 atoms, 400 k-points, 6 steps): 13 s on 4 vCPUs (AMD EPYC).", "r²SCAN single point with band energies (6 atoms, 480 k-points, bands at 375 k-points): 7 s on 16 vCPUs (AMD EPYC).", "Together these used 17 vCPU-minutes."]}}